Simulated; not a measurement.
{"formula": "RhAg2Au8", "space_group": "C2/m", "property": "optical response and colour of a metal", "method": {"name": "r²SCAN", "program": "dft", "known_error": "In our tests on 21 metals, its reflectance near 633 nm missed the measured one by 4 percentage points in the median, but by 19 to 28 in copper, TiN and AuAl₂, and in an earlier test by 38 in VN."}, "notes": ["The spectrum is that of independent particles, without local fields or spin–orbit coupling. The free electrons' damping isn't calculated, but taken as 0.1 eV. The transitions between bands are smeared by 0.1 eV, and their lifetimes, which would smooth peaks and dips, are left out.", "A reflectance is a flat surface's at normal incidence, and the colour is that of its mirror reflection in daylight. They and ε are means over polarisations. The film is free-standing and has that mean ε, and the sunlight is AM1.5G. The sphere is far smaller than the wavelength, and a value for a range is a mean over photon energy.", "r²SCAN puts the filled d bands of Au too high, so any transitions from them begin too low, in a true metal by some tenths of an eV.", "The lowest plasmon is taken as the first energy at which ε₁ rises through zero with an ε₂ under 2, or under 5 if that zero is sharp."], "values": {"unscreened_plasma_energy_of_free_electrons_eV": 5.26, "least_unscreened_plasma_energy_over_polarisations_eV": 4.77, "polarisation_of_plasmon_and_onset": "in the direction in which the crystal conducts best", "lowest_plasmon_eV": null, "interband_onset_eV": null, "reflectance_percent": {"450 nm": 55, "550 nm": 65, "633 nm": 72, "650 nm": 73}, "permittivity_at_633_nm": {"ε1": -15, "ε2": 15}, "interband_ε2": {"0.5 eV": 75, "0.75 eV": 40, "1 eV": 45, "1.25 eV": 36, "1.5 eV": 27, "2 eV": 14, "3 eV": 8.5, "5 eV": 5.1}, "plasmonic_quality_−ε1/ε2_at_633_nm": 0.99, "colour_CIELAB": {"L*": 85, "a*": 2, "b*": 10, "C*": 10}, "sunlight_absorbed_by_an_opaque_piece_percent": 30, "daylight_through_a_10_nm_film_percent": 32, "width_of_hyperbolic_range_eV": 0.0, "absorption_of_a_small_sphere_in_water_um2_per_um3": {"400 to 700 nm": 22, "700 to 1350 nm": 3.5}, "mean_interband_ε2_from_800_to_2500_nm": 41}, "structure": {"cell": {"a": 14.73, "b": 4.135, "c": 6.396, "beta": 104.93}, "sites": [["Rh", "2a", 0, 0, 0], ["Ag", "4i", 0.3635, 0, 0.82], ["Au", "4i", 0.0893, 0, 0.4477], ["Au", "4i", 0.1787, 0, 0.9076], ["Au", "4i", 0.273, 0, 0.3628], ["Au", "4i", 0.4566, 0, 0.2646]], "relaxed_in": "r²SCAN", "starting_structure": "a calculated one from the Alexandria database"}, "ground_state": {"method": "r²SCAN", "program": "dft", "energy_above_hull_meV_per_atom": 58, "magnetic_order": "none"}, "notes_on_the_results": {"notes": ["The free electrons' plasma energy is 5.26 eV (5.6 at 3° from a, 5.4 along b and 4.8 nearly perpendicular to the ab plane). The plasmon is given for light polarised in the direction in which the crystal conducts best. That polarisation's ε₁ first rises through zero at 5.67 eV, but with an ε₂ of 4.2 that is too damped to count as a plasmon. With such a loss a zero counts only if its width is under a fifth of its energy, and this one's width is more than that energy. That polarisation has no plasmon up to 24 eV.", "For light polarised in the direction in which the crystal conducts best, the ε₂ of the transitions between bands is already over 1 at 0.3 eV, the lowest energy that is looked at, so no onset is given.", "The absorption of a small sphere of it in water has no strong, clear peak between 0.5 and 5 eV, but rises to 81 μm² per μm³ by 5 eV. The sphere's plasmon needs ε₁ near −3.5 and a small ε₂.", "From 5.68 eV to 5.92 eV, ε₁ is negative for one polarisation and positive for another. But to count as hyperbolic it has to be larger in size than ε₂ in both, and no such range is 0.05 eV wide. Within that stretch it comes nearest at 5.79 eV, where ε is −0.14 + 4.3i along b and 0.13 + 4.2i at 7° from a."]}, "run_times": {"this_property": ["r²SCAN single point with independent-particle optics (11 atoms, 360 k-points, 180-point k-mesh for the optics, 166 bands, k·p interpolation between the k-points): 54 s on 16 vCPUs (AMD EPYC)."]}}